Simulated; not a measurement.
{"formula": "Ca2Ni12As7", "space_group": "P-6", "property": "Bader charges", "method": {"name": "r²SCAN, with Bader's analysis of the density", "program": "our DFT code", "known_error": "In our tests on over 100 crystals, our DFT code's and VASP's mean charges of an element differed by 0.01 e in the median, and by about 0.3 e at most, in perchlorates, where our DFT code's match a calculation with all the electrons."}, "notes": ["Sites are numbered by element in the order of the structure's list, and are given only where an element's atoms differ by 0.05 e or more.", "A Bader charge is not an oxidation state: in a salt it's usually smaller, and in an alloy it also counts how the atoms share the space.", "Our own script averages the atoms' charges, and gives any maximum of the density on a bond between two like atoms of a non-metal or metalloid to those atoms.", "Electrons between the atoms, as in an electride, count as an atom's unless the density has a maximum there."], "values": {"mean_charges_e": {"Ca": 1.37, "Ni": 0.06, "As": -0.49}, "charges_of_unlike_sites_e": {"Ni1": -0.02, "Ni2": 0.04, "Ni3": -0.02, "Ni4": 0.25, "As1": -0.27, "As2": -0.52, "As3": -0.54}, "mean_basin_volumes_Å3": {"Ca": 12.3, "Ni": 11.8, "As": 17.1}}, "structure": {"cell": {"a": 9.328, "c": 3.798}, "sites": [["Ca", "1a", 0, 0, 0], ["Ca", "1d", "1/3", "2/3", 0.5], ["Ni", "3j", 0.1015, 0.3886, 0], ["Ni", "3j", 0.3881, 0.2073, 0], ["Ni", "3k", 0.0422, 0.7574, 0.5], ["Ni", "3k", 0.5535, 0.1254, 0.5], ["As", "1e", "2/3", "1/3", 0], ["As", "3j", 0.0723, 0.6231, 0], ["As", "3k", 0.2623, 0.0356, 0.5]], "relaxed_in": "r²SCAN", "starting_structure": "a calculated one from the Materials Project"}, "ground_state": {"method": "r²SCAN", "program": "our DFT code", "energy_above_hull_meV_per_atom": 9, "magnetic_order": "none"}, "run_times": {"this_property": ["Our DFT code, r²SCAN single point with Bader charges (21 atoms, 351 k-points): 51 s on 16 vCPUs (AMD EPYC)."]}}